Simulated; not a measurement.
{"formula": "BaSc2Si3O10", "space_group": "P2_1/m", "property": "large polarons", "method": {"name": "r²SCAN, by Fröhlich's model and Feynman's solution of it, from the band masses, the Born charges and the vibrations at Γ", "program": "dft", "known_error": "In our tests on six simple semiconductors and halides, the electrons' coupling lay within 20% of the value that follows from measurements in five (listed by Devreese, arXiv:cond-mat/0004497) and was half of it in CuCl (whose measured phonon we took from memory), and holes, edges of d or f bands and compounds of Pb, Bi or Po weren't tested."}, "notes": ["Masses are in electron masses, at the polar phonons' energy from each band edge, and α is the Fröhlich coupling. The model leaves out short-range forces, which can trap a carrier whatever its α.", "Here k is in the reciprocal vectors of the cell that is given.", "The remaining notes are on the crystal's structure and ground state.", "The gap in r²SCAN is typically 20 to 30% too narrow, by our tests."], "values": {"electron_frohlich_coupling": null, "electron_polaron_binding_meV": null, "electron_polaron_mass_m_e": null, "hole_frohlich_coupling": 7.87, "hole_polaron_binding_meV": null, "hole_polaron_mass_m_e": null, "mean_longitudinal_polar_phonon_meV": 66}, "structure": {"cell": {"a": 5.281, "b": 11.948, "c": 6.602, "beta": 107.19}, "sites": [["Ba", "2e", 0.2396, 0.25, 0.4758], ["Sc", "4f", 0.1518, 0.6018, 0.1777], ["Si", "2e", 0.427, 0.25, 0.0121], ["Si", "4f", 0.3028, 0.5537, 0.7104], ["O", "2e", 0.1238, 0.25, 0.8614], ["O", "2e", 0.6539, 0.25, 0.8928], ["O", "4f", 0.102, 0.5424, 0.8577], ["O", "4f", 0.1482, 0.6116, 0.4865], ["O", "4f", 0.4566, 0.0608, 0.6989], ["O", "4f", 0.4587, 0.1424, 0.1686]], "relaxed_in": "r²SCAN", "starting_structure": "a measured one from the Crystallography Open Database"}, "ground_state": {"method": "r²SCAN", "program": "dft", "energy_above_hull_meV_per_atom": 0, "magnetic_order": "none"}, "notes_on_the_results": {"notes": ["ε∞ is 3.25 and ε₀ is 10.2, and 1/ε∞ − 1/ε₀, as a mean over directions, is 0.210. The longitudinal polar modes that screen most lie between 17 and 136 meV. One mean stands for them only roughly.", "Electrons, at the zone-boundary point k = (0.5, 0, 0): the conductivity mass is 20, and α uses ⟨√m⟩² = 14, over 2 bands. Summed over the polar modes, α is 11.69, and with a mean phonon of 67 meV the length √(ħ/2mω) is 2.0 Å. The polaron is bound by 1160 meV, and its mass is 7300. With the band's anisotropy, the coupling adds to the polaron's mass, to first order, as α = 14.41 would in a round band. The bands' mixing, which is left out, would make the polaron heavier. By direction and band, the masses run from about 3.9 to 56 or more, so one mass stands for them only roughly. The polaron's binding and mass are unsure, since so strongly coupled a carrier may well trap itself and hop, which a large polaron's model doesn't describe. Many carriers would lie further from the edge than the band was followed, so the conductivity mass and the polaron's mass are rough. None of these numbers for the electrons counts as a value, since in r²SCAN another valley at a point near k = (0.5, 0.28, −0.5), or a flat stretch of the band, lies within 0.05 eV of their edge, and the model leaves that out.", "Holes, at Γ: the conductivity mass is 6.6, and α uses ⟨√m⟩² = 6.1. Summed over the polar modes, α is 7.87, and with a mean phonon of 66 meV the length √(ħ/2mω) is 3.1 Å. The polaron is bound by 628 meV, and its mass is 230. With the band's anisotropy, the coupling adds to the polaron's mass, to first order, as α = 8.79 would in a round band. By direction and band, the masses run from about 2.6 to 16 or more, so one mass stands for them only roughly. The polaron's binding and mass count as no value, since so strongly coupled a carrier may well trap itself and hop, which a large polaron's model doesn't describe. Many carriers would lie further from the edge than the band was followed, so the conductivity mass and the polaron's mass are rough.", "Each band within 0.12 eV of an edge is calculated out to 0.4 Å⁻¹ from it, and interpolated smoothly between the calculated directions. The conductivity mass is from the carriers' mean squared speed in those bands, by Boltzmann's weights. Their kT is set to two fifths of the phonons' energy, so that a parabolic band's current would be carried at that energy.", "For the coupling and the range of masses, a band is taken as a parabola in each direction, which understates α and the polaron's mass where it flattens further out. Where it doesn't reach the phonons' energy, the parabola is fitted where it comes nearest to that, and is rough. In the coupling, a split-off band counts by its Boltzmann factor at 300 K, or is left out if it's over 0.04 eV away and flat in some direction. A polaron's mass is the conductivity mass times the factor that Feynman's whole solution gives for the ellipsoid that best fits its band."]}, "run_times": {"this_property": ["r²SCAN DFPT Γ-point phonons, permittivity and Born charges with their ground state (32 atoms, 24 k-points, further k-points of its own for the field's response): 81 s on 16 vCPUs (AMD EPYC).", "r²SCAN single point with band energies, 6 runs (32 atoms, 24 k-points): from 8 s (bands at 10 k-points) to 30 s (bands at 105 k-points) on 16 vCPUs (AMD EPYC), summing to 94 s.", "r²SCAN single point with band energies (32 atoms, 24 k-points, bands at 6 k-points): 22 s on 4 vCPUs (AMD EPYC).", "Together these used 48 vCPU-minutes."]}}